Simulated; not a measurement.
{"formula": "ZnCrTeO6", "space_group": "P-31c", "property": "refractive index and optical absorption", "method": {"name": "r²SCAN by independent particles, moved to HSE06's gap, without excitons, local fields, phonons or spin–orbit coupling", "program": "dft", "known_error": "We have no test on magnets, and in our tests on 54 other crystals with direct gaps over 1.2 eV, it missed the refractive index measured below the gap by 3% on average."}, "notes": ["HSE06 can hold up moments and open a false gap in a compound that is really a metal, as many with one d electron or a mixed valence are.", "The onsets share the error of HSE06's gap. In our tests on 44 magnetic insulators of 3d metals, HSE06 missed the measured gap, mostly an edge of absorption, by 0.7 eV on average, and was usually too wide.", "Coordinates of k are in the reciprocal axes of the conventional cell.", "The remaining notes are on the crystal's structure and ground state.", "r²SCAN can choose the wrong magnetic order, or give one to a crystal that really has none."], "caution": "Some of these results are doubtful; see the notes after them.", "values": {"refractive_index_at_long_wavelengths": 2.24, "electronic_permittivity": 5.04, "refractive_index_at_589_nm": 2.51, "refractive_index_at_589_nm_by_polarisation": {"across c": 2.62, "along c": 2.28}, "birefringence_at_long_wavelengths": 0.31, "birefringence_at_589_nm": 0.474, "abbe_number": null, "onset_of_direct_absorption_at_1_per_μm_eV": 2.28, "onset_above_band_gap_eV": 0.07, "onset_of_direct_absorption_at_10_per_μm_eV": 2.44, "direct_absorption_at_589_nm_per_μm": 0, "efficiency_of_an_ideal_solar_cell_0.5_μm_thick_by_direct_absorption_percent": 15.6}, "structure": {"cell": {"a": 5.012, "c": 8.952}, "sites": [["Zn", "2b", 0, 0, 0], ["Cr", "2c", "1/3", "2/3", 0.25], ["Te", "2d", "2/3", "1/3", 0.25], ["O", "12i", 0.0026, 0.3572, 0.134]], "relaxed_in": "r²SCAN", "starting_structure": "a calculated one from the Alexandria database"}, "ground_state": {"method": "r²SCAN", "program": "dft", "energy_above_hull_meV_per_atom": 62, "magnetic_order": "ferromagnetic"}, "notes_on_the_results": {"notes": ["Every transition is moved up by 1.81 eV, which makes the least direct gap 2.27 eV, as in HSE06. The band gap in HSE06 is 2.21 eV, and without phonons nothing is absorbed between the two.", "The transition across r²SCAN's least direct gap, at a point near k = (0.5, −0.25, 0.37), is weak: its Kane energy 2|p|²/m is 0.02 eV, as a mean over polarisations (0.02 across c and 0.01 along c). No transition at that point up to 3.0 eV higher has a mean Kane energy of 1 eV.", "The polarisations' onsets lie close together: their spread, from where one reaches 1 per μm to where all do, is 0.07 eV.", "Up to 9 eV, the mean ε₂, smoothed, has peaks of 3.9 at 2.9 eV, 1.6 at 3.6 eV and 4.8 at 8.1 eV.", "The mean index rises by 0.3749 from 656 to 486 nm, for an Abbe number of 4.0, which doesn't count, since the crystal absorbs at or near those wavelengths.", "Sunlight (AM1.5G) offers 10.4 mA/cm² above the band gap of 2.21 eV, of which a film 500 nm thick on a mirror, with no reflection at its front, absorbs 8.9 by direct transitions. With only the radiative loss of a perfect absorber with that gap, a film's efficiency would be 15.6%. That is as uncertain as the absorption near the edge.", "The shift exceeds the gap that it corrects, so the strength of the absorption near the edge is uncertain. Where that absorption is strong, the index is uncertain too, even at long wavelengths. In a magnet one shift for all transitions is crude, and those within an ion's own shell, which colour many such crystals, are missing. Its magnetic order, with its orbitals, has less symmetry than the given structure, and so adds to any difference between polarisations. Domains, or warmth, would average that part out. If p, d or f levels of Te form a band edge, spin–orbit coupling mixes them, which can brighten a weak or forbidden transition, though not one that parity forbids.", "The order of its spins splits polarisations that the given structure makes alike, so the spread of the onsets is unsure, and the birefringence may owe something to that order.", "The remaining notes are on the crystal's structure and ground state.", "A distortion to a lower symmetry strains the crystal by up to 1.3% and shifts atoms by up to 0.08 Å, which is averaged out in the structure that is given.", "Without a U, the gap in r²SCAN of a compound with moments on an open d shell can be several times too narrow."]}, "run_times": {"this_property": ["HSE06 single point with band energies (18 atoms, 32 k-points, bands at 7 k-points, spin-polarised): 52 s on 16 vCPUs (AMD EPYC).", "r²SCAN single point with independent-particle optics, 2 runs (18 atoms, 180 k-points, spin-polarised): 31 s (1 k-point for the optics, 31 empty bands) and 8.4 min (57 empty bands) on 16 vCPUs (AMD EPYC).", "Together these used 2.6 vCPU-hours."]}}